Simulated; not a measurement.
{"material": "amorphous Sr₀.₈Hf₀.₂O₁.₂ on GaN", "family": "amorphous insulators on GaN and silicon carbide", "design": {"channel": "GaN", "host": "Sr", "guest": "Hf", "share": 0.2, "nitrogen": 0}, "what": "one periodic stack of amorphous Sr₀.₈Hf₀.₂O₁.₂ and GaN(0001), with two interfaces", "formula": "Ga120Hf10Sr40H18N120O69", "method": "Quenched from the melt with the learned potential PET-MAD, and partly relaxed in r²SCAN with the channel's inner planes held. The barriers use this stack's line-up, HSE06 edges for the channel, and dielectric-dependent PBE0 edges for the vibrating glass. The channel is two mirrored halves, whose backs are capped with hydrogen and face each other across a gap.", "check_against_measurements": {"summary": "Barriers for holes were compared with 18 photoemission values from three groups, mostly of simple oxides on GaN. A change of insulator within one group's values was 0.63 eV off, against 1.03 eV for predicting no change, but among the metal oxides alone it was hardly better than predicting no change. Barriers for electrons failed the same check (1.6 eV off, no better than no change), and oxynitrides, the interface's own dipole and the other properties are unchecked.", "properties": {"barrier for holes": {"bar": "missed, with an error in a change of 0.63 eV, where 0.5 was allowed and predicting no change gives 1.03", "least_change_taken_as_resolved": "0.65 eV"}}, "failed": {"barrier for electrons": "an error in a change of 1.63 eV, against a bar of 0.50 and 1.60 for predicting no change"}}, "known_limit": "Against 12 measured cases on GaN and SiC, ten of this method's conduction edges were within about 0.8 eV, as often high as low. MgO's was about 3 eV too low, and that of an oxide of Al and Ti 1.5 eV too high. So a change in the barrier for electrons between insulators was no better than predicting none.", "caveats": ["By our own rule, a cell is partly crystallised if its cations' strongest Bragg peak is over half a perfect crystal's. Glassy ones have 0.15 to 0.4 of it, and some lie between.", "The hybrid's gaps of these glasses can miss those of real films by about 2 eV either way. Silica's is 9.9 eV against a measured 8.9 (Afanas'ev and Stesmans, 2000), and MgO's barriers on GaN are 2.3 eV for holes and 0.1 for electrons, against a measured 1.2 and 2.8 (Supardan and colleagues, 2019)."], "quench_ps": 13.8, "partly_crystallised": false, "strongest_bragg_peak_of_the_cations": 0.32, "barriers_ev": {"electrons": 0.695, "holes": 0.964}, "r2scan_gap_at_one_k_point_ev": 2.344, "largest_force_left_ev_angstrom": 0.059, "structure_from_learned_potential": {"lattice_angstrom": [[9.567, 5.524, 0.0], [-9.567, 5.524, 0.0], [0.0, 0.0, 51.239]], "sites_fractional": [["Ga", 0.0021, 0.5027, 0.5494], ["Ga", 0.1696, 0.8388, 0.5488], ["Ga", 0.9957, 0.9954, 0.5482], ["Ga", 0.1685, 0.3329, 0.5455], ["Ga", 0.3325, 0.6675, 0.5477], ["Ga", 0.3295, 0.1656, 0.5348], ["Ga", 0.4991, 0.5002, 0.5491], ["Ga", 0.6661, 0.8356, 0.5518], ["Ga", 0.5036, 0.0032, 0.5501], ["Ga", 0.6679, 0.3323, 0.548], ["Ga", 0.8328, 0.6633, 0.5484], ["Ga", 0.8455, 0.1706, 0.5491], ["N", 0.1669, 0.6702, 0.5358], ["N", 0.338, 0.0016, 0.5339], ["N", 0.1602, 0.1623, 0.533], ["N", 0.3358, 0.502, 0.5347], ["N", 0.4998, 0.8353, 0.5365], ["N", 0.5001, 0.3345, 0.5349], ["N", 0.6652, 0.6671, 0.5367], ["N", 0.8313, 0.9978, 0.5356], ["N", 0.6727, 0.1671, 0.5364], ["N", 0.8331, 0.4975, 0.535], ["N", 0.9998, 0.8317, 0.5355], ["N", 0.0049, 0.3389, 0.5348], ["Ga", 0.1661, 0.6663, 0.4976], ["Ga", 0.3341, 0.9952, 0.4957], ["Ga", 0.1613, 0.1657, 0.495], ["Ga", 0.3344, 0.5011, 0.4969], ["Ga", 0.501, 0.8336, 0.4981], ["Ga", 0.5049, 0.3383, 0.4958], ["Ga", 0.6672, 0.6682, 0.4982], ["Ga", 0.8319, 0.9991, 0.4977], ["Ga", 0.6678, 0.1663, 0.498], ["Ga", 0.8343, 0.5004, 0.4973], ["Ga", 0.9998, 0.8329, 0.4975], ["Ga", 0.9993, 0.3343, 0.4971], ["N", 0.0, 0.5, 0.4844], ["N", 0.1667, 0.8333, 0.4844], ["N", 0.0, 0.0, 0.4844], ["N", 0.1667, 0.3333, 0.4844], ["N", 0.3333, 0.6667, 0.4844], ["N", 0.3333, 0.1667, 0.4844], ["N", 0.5, 0.5, 0.4844], ["N", 0.6667, 0.8333, 0.4844], ["N", 0.5, 0.0, 0.4844], ["N", 0.6667, 0.3333, 0.4844], ["N", 0.8333, 0.6667, 0.4844], ["N", 0.8333, 0.1667, 0.4844], ["Ga", 0.0, 0.5, 0.4462], ["Ga", 0.1667, 0.8333, 0.4462], ["Ga", 0.0, 0.0, 0.4462], ["Ga", 0.1667, 0.3333, 0.4462], ["Ga", 0.3333, 0.6667, 0.4462], ["Ga", 0.3333, 0.1667, 0.4462], ["Ga", 0.5, 0.5, 0.4462], ["Ga", 0.6667, 0.8333, 0.4462], ["Ga", 0.5, 0.0, 0.4462], ["Ga", 0.6667, 0.3333, 0.4462], ["Ga", 0.8333, 0.6667, 0.4462], ["Ga", 0.8333, 0.1667, 0.4462], ["N", 0.1667, 0.6667, 0.4337], ["N", 0.3333, 1.0, 0.4337], ["N", 0.1667, 0.1667, 0.4337], ["N", 0.3333, 0.5, 0.4337], ["N", 0.5, 0.8333, 0.4337], ["N", 0.5, 0.3333, 0.4337], ["N", 0.6667, 0.6667, 0.4337], ["N", 0.8333, 1.0, 0.4337], ["N", 0.6667, 0.1667, 0.4337], ["N", 0.8333, 0.5, 0.4337], ["N", 0.0, 0.8333, 0.4337], ["N", 1.0, 0.3333, 0.4337], ["Ga", 0.1667, 0.6667, 0.3955], ["Ga", 0.3333, 1.0, 0.3955], ["Ga", 0.1667, 0.1667, 0.3955], ["Ga", 0.3333, 0.5, 0.3955], ["Ga", 0.5, 0.8333, 0.3955], ["Ga", 0.5, 0.3333, 0.3955], ["Ga", 0.6667, 0.6667, 0.3955], ["Ga", 0.8333, 1.0, 0.3955], ["Ga", 0.6667, 0.1667, 0.3955], ["Ga", 0.8333, 0.5, 0.3955], ["Ga", 0.0, 0.8333, 0.3955], ["Ga", 1.0, 0.3333, 0.3955], ["N", 0.0, 0.5, 0.383], ["N", 0.1667, 0.8333, 0.383], ["N", 0.0, 0.0, 0.383], ["N", 0.1667, 0.3333, 0.383], ["N", 0.3333, 0.6667, 0.383], ["N", 0.3333, 0.1667, 0.383], ["N", 0.5, 0.5, 0.383], ["N", 0.6667, 0.8333, 0.383], ["N", 0.5, 0.0, 0.383], ["N", 0.6667, 0.3333, 0.383], ["N", 0.8333, 0.6667, 0.383], ["N", 0.8333, 0.1667, 0.383], ["Ga", 0.0, 0.5, 0.3448], ["Ga", 0.1667, 0.8333, 0.3448], ["Ga", 0.0, 0.0, 0.3448], ["Ga", 0.1667, 0.3333, 0.3448], ["Ga", 0.3333, 0.6667, 0.3448], ["Ga", 0.3333, 0.1667, 0.3448], ["Ga", 0.5, 0.5, 0.3448], ["Ga", 0.6667, 0.8333, 0.3448], ["Ga", 0.5, 0.0, 0.3448], ["Ga", 0.6667, 0.3333, 0.3448], ["Ga", 0.8333, 0.6667, 0.3448], ["Ga", 0.8333, 0.1667, 0.3448], ["N", 0.1667, 0.6667, 0.3323], ["N", 0.3333, 1.0, 0.3323], ["N", 0.1667, 0.1667, 0.3323], ["N", 0.3333, 0.5, 0.3323], ["N", 0.5, 0.8333, 0.3323], ["N", 0.5, 0.3333, 0.3323], ["N", 0.6667, 0.6667, 0.3323], ["N", 0.8333, 1.0, 0.3323], ["N", 0.6667, 0.1667, 0.3323], ["N", 0.8333, 0.5, 0.3323], ["N", 0.0, 0.8333, 0.3323], ["N", 1.0, 0.3333, 0.3323], ["H", 0.3333, 1.0, 0.3124], ["H", 0.1667, 0.1667, 0.3124], ["H", 0.3333, 0.5, 0.3124], ["H", 0.5, 0.8333, 0.3124], ["H", 0.6667, 0.6667, 0.3124], ["H", 0.6667, 0.1667, 0.3124], ["H", 0.8333, 0.5, 0.3124], ["H", 0.0, 0.8333, 0.3124], ["H", 1.0, 0.3333, 0.3124], ["Ga", 0.0004, 0.5011, 0.9978], ["Ga", 0.169, 0.8452, 0.9984], ["Ga", 0.9963, 0.9982, 0.9994], ["Ga", 0.167, 0.3342, 0.0085], ["Ga", 0.3273, 0.6666, 0.9958], ["Ga", 0.332, 0.1777, 0.9988], ["Ga", 0.5097, 0.5076, 0.9992], ["Ga", 0.6695, 0.8344, 0.9971], ["Ga", 0.5, 0.0008, 0.006], ["Ga", 0.658, 0.3288, 0.9991], ["Ga", 0.8483, 0.6634, 0.0005], ["Ga", 0.8358, 0.1694, 0.9993], ["N", 0.167, 0.6738, 0.0108], ["N", 0.3369, 0.0109, 0.0123], ["N", 0.1627, 0.1641, 0.0137], ["N", 0.337, 0.5051, 0.0112], ["N", 0.4975, 0.83, 0.0109], ["N", 0.4975, 0.3372, 0.013], ["N", 0.6774, 0.6718, 0.0116], ["N", 0.8315, 0.0006, 0.012], ["N", 0.6672, 0.1671, 0.0128], ["N", 0.83, 0.4883, 0.0128], ["N", 0.0045, 0.8387, 0.0132], ["N", 0.0007, 0.3356, 0.0137], ["Ga", 0.1665, 0.6676, 0.0492], ["Ga", 0.3319, 0.001, 0.0509], ["Ga", 0.1659, 0.1638, 0.0517], ["Ga", 0.3367, 0.5035, 0.0508], ["Ga", 0.5001, 0.8309, 0.0503], ["Ga", 0.4999, 0.3339, 0.0505], ["Ga", 0.6692, 0.668, 0.0498], ["Ga", 0.833, 0.9997, 0.0499], ["Ga", 0.6684, 0.1687, 0.0511], ["Ga", 0.833, 0.4982, 0.0504], ["Ga", 0.0006, 0.8339, 0.0507], ["Ga", 0.9977, 0.3339, 0.0515], ["N", 0.0, 0.5, 0.0632], ["N", 0.1667, 0.8333, 0.0632], ["N", 0.0, 0.0, 0.0632], ["N", 0.1667, 0.3333, 0.0632], ["N", 0.3333, 0.6667, 0.0632], ["N", 0.3333, 0.1667, 0.0632], ["N", 0.5, 0.5, 0.0632], ["N", 0.6667, 0.8333, 0.0632], ["N", 0.5, 0.0, 0.0632], ["N", 0.6667, 0.3333, 0.0632], ["N", 0.8333, 0.6667, 0.0632], ["N", 0.8333, 0.1667, 0.0632], ["Ga", 0.0, 0.5, 0.1014], ["Ga", 0.1667, 0.8333, 0.1014], ["Ga", 0.0, 0.0, 0.1014], ["Ga", 0.1667, 0.3333, 0.1014], ["Ga", 0.3333, 0.6667, 0.1014], ["Ga", 0.3333, 0.1667, 0.1014], ["Ga", 0.5, 0.5, 0.1014], ["Ga", 0.6667, 0.8333, 0.1014], ["Ga", 0.5, 0.0, 0.1014], ["Ga", 0.6667, 0.3333, 0.1014], ["Ga", 0.8333, 0.6667, 0.1014], ["Ga", 0.8333, 0.1667, 0.1014], ["N", 0.1667, 0.6667, 0.1139], ["N", 0.3333, 1.0, 0.1139], ["N", 0.1667, 0.1667, 0.1139], ["N", 0.3333, 0.5, 0.1139], ["N", 0.5, 0.8333, 0.1139], ["N", 0.5, 0.3333, 0.1139], ["N", 0.6667, 0.6667, 0.1139], ["N", 0.8333, 1.0, 0.1139], ["N", 0.6667, 0.1667, 0.1139], ["N", 0.8333, 0.5, 0.1139], ["N", 0.0, 0.8333, 0.1139], ["N", 1.0, 0.3333, 0.1139], ["Ga", 0.1667, 0.6667, 0.1521], ["Ga", 0.3333, 1.0, 0.1521], ["Ga", 0.1667, 0.1667, 0.1521], ["Ga", 0.3333, 0.5, 0.1521], ["Ga", 0.5, 0.8333, 0.1521], ["Ga", 0.5, 0.3333, 0.1521], ["Ga", 0.6667, 0.6667, 0.1521], ["Ga", 0.8333, 1.0, 0.1521], ["Ga", 0.6667, 0.1667, 0.1521], ["Ga", 0.8333, 0.5, 0.1521], ["Ga", 0.0, 0.8333, 0.1521], ["Ga", 1.0, 0.3333, 0.1521], ["N", 0.0, 0.5, 0.1646], ["N", 0.1667, 0.8333, 0.1646], ["N", 0.0, 0.0, 0.1646], ["N", 0.1667, 0.3333, 0.1646], ["N", 0.3333, 0.6667, 0.1646], ["N", 0.3333, 0.1667, 0.1646], ["N", 0.5, 0.5, 0.1646], ["N", 0.6667, 0.8333, 0.1646], ["N", 0.5, 0.0, 0.1646], ["N", 0.6667, 0.3333, 0.1646], ["N", 0.8333, 0.6667, 0.1646], ["N", 0.8333, 0.1667, 0.1646], ["Ga", 0.0, 0.5, 0.2027], ["Ga", 0.1667, 0.8333, 0.2027], ["Ga", 0.0, 0.0, 0.2027], ["Ga", 0.1667, 0.3333, 0.2027], ["Ga", 0.3333, 0.6667, 0.2027], ["Ga", 0.3333, 0.1667, 0.2027], ["Ga", 0.5, 0.5, 0.2027], ["Ga", 0.6667, 0.8333, 0.2027], ["Ga", 0.5, 0.0, 0.2027], ["Ga", 0.6667, 0.3333, 0.2027], ["Ga", 0.8333, 0.6667, 0.2027], ["Ga", 0.8333, 0.1667, 0.2027], ["N", 0.1667, 0.6667, 0.2152], ["N", 0.3333, 1.0, 0.2152], ["N", 0.1667, 0.1667, 0.2152], ["N", 0.3333, 0.5, 0.2152], ["N", 0.5, 0.8333, 0.2152], ["N", 0.5, 0.3333, 0.2152], ["N", 0.6667, 0.6667, 0.2152], ["N", 0.8333, 1.0, 0.2152], ["N", 0.6667, 0.1667, 0.2152], ["N", 0.8333, 0.5, 0.2152], ["N", 0.0, 0.8333, 0.2152], ["N", 1.0, 0.3333, 0.2152], ["H", 0.3333, 1.0, 0.2351], ["H", 0.1667, 0.1667, 0.2351], ["H", 0.3333, 0.5, 0.2351], ["H", 0.5, 0.8333, 0.2351], ["H", 0.6667, 0.6667, 0.2351], ["H", 0.6667, 0.1667, 0.2351], ["H", 0.8333, 0.5, 0.2351], ["H", 0.0, 0.8333, 0.2351], ["H", 1.0, 0.3333, 0.2351], ["O", 0.202, 0.8845, 0.5831], ["O", 0.991, 0.5037, 0.5851], ["Sr", 0.4423, 0.1183, 0.7743], ["Sr", 0.9205, 0.6995, 0.672], ["O", 0.0315, 0.4064, 0.9058], ["Sr", 0.101, 0.4229, 0.7827], ["O", 0.7653, 0.1489, 0.9001], ["O", 0.1443, 0.3329, 0.8587], ["Hf", 0.4856, 0.3511, 0.941], ["O", 0.1252, 0.2798, 0.6931], ["O", 0.5098, 0.0969, 0.8506], ["O", 0.8651, 0.6165, 0.7164], ["Sr", 0.779, 0.7013, 0.9427], ["O", 0.535, 0.52, 0.9637], ["Hf", 0.8204, 0.458, 0.6044], ["Sr", 0.9657, 0.9513, 0.768], ["Hf", 0.9512, 0.2585, 0.8775], ["O", 0.0694, 0.1095, 0.9139], ["Sr", 0.4826, 0.6984, 0.9296], ["O", 0.3472, 0.5892, 0.8053], ["Sr", 0.9366, 0.0116, 0.6816], ["O", 0.4903, 0.9127, 0.7739], ["O", 0.2215, 0.3575, 0.7513], ["O", 0.8314, 0.645, 0.5837], ["O", 0.143, 0.0099, 0.8635], ["O", 0.6651, 0.4412, 0.9175], ["O", 0.0577, 0.8585, 0.9148], ["Sr", 0.9439, 0.2125, 0.7317], ["O", 0.9408, 0.7346, 0.7915], ["O", 0.8421, 0.188, 0.9647], ["O", 0.7515, 0.8216, 0.903], ["O", 0.4866, 0.6982, 0.7115], ["Sr", 0.2941, 0.3109, 0.6583], ["Sr", 0.7637, 0.1327, 0.8129], ["Sr", 0.7034, 0.7095, 0.7223], ["Sr", 0.1207, 0.1508, 0.829], ["Sr", 0.275, 0.252, 0.8856], ["O", 0.5032, 0.3367, 0.8671], ["O", 0.8256, 0.5864, 0.6324], ["O", 0.7502, 0.7805, 0.6732], ["Hf", 0.0476, 0.1697, 0.6069], ["O", 0.0292, 0.4757, 0.964], ["Sr", 0.7735, 0.4744, 0.7815], ["O", 0.3284, 0.8645, 0.7039], ["O", 0.6278, 0.859, 0.8239], ["Sr", 0.4249, 0.43, 0.7785], ["Sr", 0.5777, 0.2028, 0.8934], ["Sr", 0.2808, 0.5844, 0.8532], ["O", 0.3013, 0.2191, 0.9646], ["Hf", 0.5094, 0.7662, 0.7934], ["Sr", 0.3292, 0.8238, 0.6118], ["Sr", 0.8223, 0.3541, 0.9391], ["Sr", 0.1766, 0.782, 0.7926], ["O", 0.2008, 0.9938, 0.7575], ["Hf", 0.9645, 0.9202, 0.8846], ["Hf", 0.1678, 0.0317, 0.9397], ["O", 0.173, 0.6361, 0.7574], ["O", 0.6077, 0.2974, 0.9645], ["Sr", 0.1608, 0.384, 0.942], ["Sr", 0.2534, 0.5416, 0.7224], ["O", 0.3923, 0.1675, 0.6794], ["Sr", 0.02, 0.8354, 0.6103], ["Sr", 0.7471, 0.3746, 0.7245], ["O", 0.7841, 0.3057, 0.6309], ["Sr", 0.6649, 0.6614, 0.612], ["Sr", 0.1208, 0.6925, 0.9413], ["Sr", 0.546, 0.9211, 0.727], ["O", 0.4764, 0.4801, 0.5853], ["O", 0.4322, 0.5674, 0.6357], ["O", 0.4694, 0.9631, 0.6519], ["Sr", 0.2841, 0.8996, 0.8665], ["O", 0.3712, 0.2361, 0.8106], ["O", 0.1152, 0.9404, 0.6927], ["O", 0.6395, 0.2471, 0.802], ["O", 0.6869, 0.4915, 0.8262], ["Sr", 0.1122, 0.7836, 0.73], ["O", 0.1968, 0.3136, 0.5802], ["Hf", 0.5373, 0.2772, 0.8319], ["O", 0.4114, 0.7712, 0.8859], ["O", 0.9156, 0.6524, 0.9682], ["Sr", 0.6474, 0.9324, 0.8717], ["O", 0.8682, 0.3176, 0.85], ["O", 0.6595, 0.8418, 0.5873], ["O", 0.7829, 0.2178, 0.697], ["O", 0.0107, 0.0067, 0.5835], ["O", 0.5342, 0.3326, 0.7493], ["O", 0.4, 0.4468, 0.9169], ["O", 0.0056, 0.9986, 0.9637], ["O", 0.909, 0.0539, 0.8646], ["Sr", 0.2709, 0.1832, 0.7223], ["Sr", 0.6166, 0.1997, 0.6646], ["Sr", 0.3834, 0.1659, 0.5931], ["Sr", 0.5266, 0.7599, 0.6666], ["O", 0.4953, 0.0223, 0.5854], ["O", 0.647, 0.3349, 0.5838], ["O", 0.6697, 0.8304, 0.9617], ["O", 0.3648, 0.1538, 0.9195], ["O", 0.2064, 0.143, 0.6239], ["Sr", 0.9216, 0.5601, 0.8489], ["Hf", 0.2875, 0.9511, 0.6739], ["Hf", 0.3141, 0.4884, 0.6028], ["O", 0.9667, 0.1302, 0.7946], ["O", 0.1602, 0.8144, 0.6471], ["O", 0.1517, 0.3686, 0.6275], ["O", 0.8757, 0.347, 0.76], ["O", 0.3132, 0.6538, 0.9603], ["O", 0.912, 0.0989, 0.6377], ["Sr", 0.7002, 0.0584, 0.6095], ["O", 0.8697, 0.7387, 0.8638], ["O", 0.6178, 0.6926, 0.776], ["Sr", 0.633, 0.5656, 0.8827], ["O", 0.8954, 0.1827, 0.5835], ["Sr", 0.9707, 0.3207, 0.6584], ["Sr", 0.7756, 0.7399, 0.8202], ["Sr", 0.8345, 0.0285, 0.9356], ["O", 0.161, 0.6994, 0.8378], ["O", 0.3138, 0.6413, 0.584], ["O", 0.2089, 0.9076, 0.9639], ["O", 0.8376, 0.9628, 0.7293]]}, "structure_after_r2scan": {"lattice_angstrom": [[9.567, 5.524, 0.0], [-9.567, 5.524, 0.0], [0.0, 0.0, 51.239]], "sites_fractional": [["Ga", 0.9992, 0.4998, 0.5497], ["Ga", 0.1669, 0.8359, 0.5488], ["Ga", 0.9942, 0.9934, 0.5475], ["Ga", 0.167, 0.3311, 0.5453], ["Ga", 0.3306, 0.6645, 0.5479], ["Ga", 0.3289, 0.1652, 0.5348], ["Ga", 0.4974, 0.4985, 0.549], ["Ga", 0.6652, 0.8323, 0.5513], ["Ga", 0.5015, 0.9993, 0.5501], ["Ga", 0.6657, 0.3299, 0.548], ["Ga", 0.83, 0.6597, 0.5486], ["Ga", 0.8436, 0.1682, 0.5488], ["N", 0.1651, 0.6675, 0.5361], ["N", 0.3363, 0.0003, 0.5342], ["N", 0.1594, 0.161, 0.5328], ["N", 0.3342, 0.5001, 0.5346], ["N", 0.498, 0.8321, 0.5364], ["N", 0.4995, 0.3336, 0.5347], ["N", 0.6639, 0.6645, 0.5364], ["N", 0.83, 0.9962, 0.5353], ["N", 0.6704, 0.1646, 0.5365], ["N", 0.8313, 0.4948, 0.535], ["N", 0.9976, 0.8286, 0.5354], ["N", 0.0034, 0.3371, 0.5349], ["Ga", 0.1658, 0.6658, 0.4978], ["Ga", 0.334, 0.9949, 0.4959], ["Ga", 0.1612, 0.1657, 0.495], ["Ga", 0.3343, 0.5011, 0.497], ["Ga", 0.5007, 0.8331, 0.4981], ["Ga", 0.505, 0.3385, 0.4959], ["Ga", 0.6671, 0.6679, 0.4981], ["Ga", 0.8316, 0.9989, 0.4976], ["Ga", 0.6676, 0.1659, 0.4981], ["Ga", 0.8341, 0.5001, 0.4974], ["Ga", 0.9993, 0.8321, 0.4975], ["Ga", 0.9992, 0.3343, 0.4972], ["N", 0.0, 0.5, 0.4844], ["N", 0.1667, 0.8333, 0.4844], ["N", 0.0, 0.0, 0.4844], ["N", 0.1667, 0.3333, 0.4844], ["N", 0.3333, 0.6667, 0.4844], ["N", 0.3333, 0.1667, 0.4844], ["N", 0.5, 0.5, 0.4844], ["N", 0.6667, 0.8333, 0.4844], ["N", 0.5, 0.0, 0.4844], ["N", 0.6667, 0.3333, 0.4844], ["N", 0.8333, 0.6667, 0.4844], ["N", 0.8333, 0.1667, 0.4844], ["Ga", 0.0, 0.5, 0.4462], ["Ga", 0.1667, 0.8333, 0.4462], ["Ga", 0.0, 0.0, 0.4462], ["Ga", 0.1667, 0.3333, 0.4462], ["Ga", 0.3333, 0.6667, 0.4462], ["Ga", 0.3333, 0.1667, 0.4462], ["Ga", 0.5, 0.5, 0.4462], ["Ga", 0.6667, 0.8333, 0.4462], ["Ga", 0.5, 0.0, 0.4462], ["Ga", 0.6667, 0.3333, 0.4462], ["Ga", 0.8333, 0.6667, 0.4462], ["Ga", 0.8333, 0.1667, 0.4462], ["N", 0.1667, 0.6667, 0.4337], ["N", 0.3333, 1.0, 0.4337], ["N", 0.1667, 0.1667, 0.4337], ["N", 0.3333, 0.5, 0.4337], ["N", 0.5, 0.8333, 0.4337], ["N", 0.5, 0.3333, 0.4337], ["N", 0.6667, 0.6667, 0.4337], ["N", 0.8333, 1.0, 0.4337], ["N", 0.6667, 0.1667, 0.4337], ["N", 0.8333, 0.5, 0.4337], ["N", 0.0, 0.8333, 0.4337], ["N", 1.0, 0.3333, 0.4337], ["Ga", 0.1667, 0.6667, 0.3955], ["Ga", 0.3333, 1.0, 0.3955], ["Ga", 0.1667, 0.1667, 0.3955], ["Ga", 0.3333, 0.5, 0.3955], ["Ga", 0.5, 0.8333, 0.3955], ["Ga", 0.5, 0.3333, 0.3955], ["Ga", 0.6667, 0.6667, 0.3955], ["Ga", 0.8333, 1.0, 0.3955], ["Ga", 0.6667, 0.1667, 0.3955], ["Ga", 0.8333, 0.5, 0.3955], ["Ga", 0.0, 0.8333, 0.3955], ["Ga", 1.0, 0.3333, 0.3955], ["N", 0.0, 0.5, 0.383], ["N", 0.1667, 0.8333, 0.383], ["N", 0.0, 0.0, 0.383], ["N", 0.1667, 0.3333, 0.383], ["N", 0.3333, 0.6667, 0.383], ["N", 0.3333, 0.1667, 0.383], ["N", 0.5, 0.5, 0.383], ["N", 0.6667, 0.8333, 0.383], ["N", 0.5, 0.0, 0.383], ["N", 0.6667, 0.3333, 0.383], ["N", 0.8333, 0.6667, 0.383], ["N", 0.8333, 0.1667, 0.383], ["Ga", 0.0, 0.5, 0.3448], ["Ga", 0.1667, 0.8333, 0.3448], ["Ga", 0.0, 0.0, 0.3448], ["Ga", 0.1667, 0.3333, 0.3448], ["Ga", 0.3333, 0.6667, 0.3448], ["Ga", 0.3333, 0.1667, 0.3448], ["Ga", 0.5, 0.5, 0.3448], ["Ga", 0.6667, 0.8333, 0.3448], ["Ga", 0.5, 0.0, 0.3448], ["Ga", 0.6667, 0.3333, 0.3448], ["Ga", 0.8333, 0.6667, 0.3448], ["Ga", 0.8333, 0.1667, 0.3448], ["N", 0.1667, 0.6667, 0.3323], ["N", 0.3333, 1.0, 0.3323], ["N", 0.1667, 0.1667, 0.3323], ["N", 0.3333, 0.5, 0.3323], ["N", 0.5, 0.8333, 0.3323], ["N", 0.5, 0.3333, 0.3323], ["N", 0.6667, 0.6667, 0.3323], ["N", 0.8333, 1.0, 0.3323], ["N", 0.6667, 0.1667, 0.3323], ["N", 0.8333, 0.5, 0.3323], ["N", 0.0, 0.8333, 0.3323], ["N", 1.0, 0.3333, 0.3323], ["H", 0.3333, 1.0, 0.3124], ["H", 0.1667, 0.1667, 0.3124], ["H", 0.3333, 0.5, 0.3124], ["H", 0.5, 0.8333, 0.3124], ["H", 0.6667, 0.6667, 0.3124], ["H", 0.6667, 0.1667, 0.3124], ["H", 0.8333, 0.5, 0.3124], ["H", 0.0, 0.8333, 0.3124], ["H", 1.0, 0.3333, 0.3124], ["Ga", 0.0007, 0.5006, 0.9981], ["Ga", 0.1691, 0.8449, 0.9982], ["Ga", 0.9965, 0.9975, 0.9995], ["Ga", 0.1679, 0.3341, 0.0084], ["Ga", 0.327, 0.6663, 0.9961], ["Ga", 0.332, 0.177, 0.9989], ["Ga", 0.5096, 0.5071, 0.9993], ["Ga", 0.6692, 0.8339, 0.9974], ["Ga", 0.5002, 0.0014, 0.0057], ["Ga", 0.6575, 0.3289, 0.9992], ["Ga", 0.8485, 0.6637, 0.0003], ["Ga", 0.8373, 0.1698, 0.9993], ["N", 0.1669, 0.6739, 0.0109], ["N", 0.3369, 0.0106, 0.0122], ["N", 0.163, 0.1639, 0.0136], ["N", 0.3377, 0.5051, 0.0114], ["N", 0.4975, 0.8306, 0.011], ["N", 0.4972, 0.3367, 0.013], ["N", 0.6775, 0.6714, 0.0117], ["N", 0.832, 0.0004, 0.0121], ["N", 0.6681, 0.1674, 0.0126], ["N", 0.83, 0.4888, 0.0127], ["N", 0.0048, 0.8382, 0.0132], ["N", 0.0018, 0.336, 0.0138], ["Ga", 0.1665, 0.6678, 0.0493], ["Ga", 0.3319, 0.001, 0.0508], ["Ga", 0.1658, 0.1636, 0.0516], ["Ga", 0.3368, 0.5035, 0.0507], ["Ga", 0.5, 0.8311, 0.0502], ["Ga", 0.4999, 0.3339, 0.0505], ["Ga", 0.6694, 0.668, 0.0498], ["Ga", 0.833, 0.9996, 0.0499], ["Ga", 0.6684, 0.1687, 0.0509], ["Ga", 0.8329, 0.4983, 0.0503], ["Ga", 0.0006, 0.8338, 0.0506], ["Ga", 0.9978, 0.3339, 0.0515], ["N", 0.0, 0.5, 0.0632], ["N", 0.1667, 0.8333, 0.0632], ["N", 0.0, 0.0, 0.0632], ["N", 0.1667, 0.3333, 0.0632], ["N", 0.3333, 0.6667, 0.0632], ["N", 0.3333, 0.1667, 0.0632], ["N", 0.5, 0.5, 0.0632], ["N", 0.6667, 0.8333, 0.0632], ["N", 0.5, 0.0, 0.0632], ["N", 0.6667, 0.3333, 0.0632], ["N", 0.8333, 0.6667, 0.0632], ["N", 0.8333, 0.1667, 0.0632], ["Ga", 0.0, 0.5, 0.1014], ["Ga", 0.1667, 0.8333, 0.1014], ["Ga", 0.0, 0.0, 0.1014], ["Ga", 0.1667, 0.3333, 0.1014], ["Ga", 0.3333, 0.6667, 0.1014], ["Ga", 0.3333, 0.1667, 0.1014], ["Ga", 0.5, 0.5, 0.1014], ["Ga", 0.6667, 0.8333, 0.1014], ["Ga", 0.5, 0.0, 0.1014], ["Ga", 0.6667, 0.3333, 0.1014], ["Ga", 0.8333, 0.6667, 0.1014], ["Ga", 0.8333, 0.1667, 0.1014], ["N", 0.1667, 0.6667, 0.1139], ["N", 0.3333, 1.0, 0.1139], ["N", 0.1667, 0.1667, 0.1139], ["N", 0.3333, 0.5, 0.1139], ["N", 0.5, 0.8333, 0.1139], ["N", 0.5, 0.3333, 0.1139], ["N", 0.6667, 0.6667, 0.1139], ["N", 0.8333, 1.0, 0.1139], ["N", 0.6667, 0.1667, 0.1139], ["N", 0.8333, 0.5, 0.1139], ["N", 0.0, 0.8333, 0.1139], ["N", 1.0, 0.3333, 0.1139], ["Ga", 0.1667, 0.6667, 0.1521], ["Ga", 0.3333, 1.0, 0.1521], ["Ga", 0.1667, 0.1667, 0.1521], ["Ga", 0.3333, 0.5, 0.1521], ["Ga", 0.5, 0.8333, 0.1521], ["Ga", 0.5, 0.3333, 0.1521], ["Ga", 0.6667, 0.6667, 0.1521], ["Ga", 0.8333, 1.0, 0.1521], ["Ga", 0.6667, 0.1667, 0.1521], ["Ga", 0.8333, 0.5, 0.1521], ["Ga", 0.0, 0.8333, 0.1521], ["Ga", 1.0, 0.3333, 0.1521], ["N", 0.0, 0.5, 0.1646], ["N", 0.1667, 0.8333, 0.1646], ["N", 0.0, 0.0, 0.1646], ["N", 0.1667, 0.3333, 0.1646], ["N", 0.3333, 0.6667, 0.1646], ["N", 0.3333, 0.1667, 0.1646], ["N", 0.5, 0.5, 0.1646], ["N", 0.6667, 0.8333, 0.1646], ["N", 0.5, 0.0, 0.1646], ["N", 0.6667, 0.3333, 0.1646], ["N", 0.8333, 0.6667, 0.1646], ["N", 0.8333, 0.1667, 0.1646], ["Ga", 0.0, 0.5, 0.2027], ["Ga", 0.1667, 0.8333, 0.2027], ["Ga", 0.0, 0.0, 0.2027], ["Ga", 0.1667, 0.3333, 0.2027], ["Ga", 0.3333, 0.6667, 0.2027], ["Ga", 0.3333, 0.1667, 0.2027], ["Ga", 0.5, 0.5, 0.2027], ["Ga", 0.6667, 0.8333, 0.2027], ["Ga", 0.5, 0.0, 0.2027], ["Ga", 0.6667, 0.3333, 0.2027], ["Ga", 0.8333, 0.6667, 0.2027], ["Ga", 0.8333, 0.1667, 0.2027], ["N", 0.1667, 0.6667, 0.2152], ["N", 0.3333, 1.0, 0.2152], ["N", 0.1667, 0.1667, 0.2152], ["N", 0.3333, 0.5, 0.2152], ["N", 0.5, 0.8333, 0.2152], ["N", 0.5, 0.3333, 0.2152], ["N", 0.6667, 0.6667, 0.2152], ["N", 0.8333, 1.0, 0.2152], ["N", 0.6667, 0.1667, 0.2152], ["N", 0.8333, 0.5, 0.2152], ["N", 0.0, 0.8333, 0.2152], ["N", 1.0, 0.3333, 0.2152], ["H", 0.3333, 1.0, 0.2351], ["H", 0.1667, 0.1667, 0.2351], ["H", 0.3333, 0.5, 0.2351], ["H", 0.5, 0.8333, 0.2351], ["H", 0.6667, 0.6667, 0.2351], ["H", 0.6667, 0.1667, 0.2351], ["H", 0.8333, 0.5, 0.2351], ["H", 0.0, 0.8333, 0.2351], ["H", 1.0, 0.3333, 0.2351], ["O", 0.1953, 0.8787, 0.5832], ["O", 0.9824, 0.4957, 0.5853], ["Sr", 0.4406, 0.1177, 0.7735], ["Sr", 0.9053, 0.6818, 0.6729], ["O", 0.0225, 0.4114, 0.9061], ["Sr", 0.0831, 0.421, 0.7833], ["O", 0.7625, 0.1461, 0.9018], ["O", 0.1399, 0.336, 0.8608], ["Hf", 0.4836, 0.3484, 0.941], ["O", 0.1118, 0.2463, 0.6899], ["O", 0.506, 0.0951, 0.8503], ["O", 0.8432, 0.5997, 0.7173], ["Sr", 0.772, 0.6949, 0.9424], ["O", 0.5349, 0.517, 0.9639], ["Hf", 0.8108, 0.4472, 0.6049], ["Sr", 0.977, 0.9799, 0.7696], ["Hf", 0.9449, 0.2571, 0.8789], ["O", 0.0702, 0.1115, 0.9147], ["Sr", 0.4786, 0.6968, 0.9299], ["O", 0.3362, 0.5869, 0.806], ["Sr", 0.9275, 0.9979, 0.681], ["O", 0.5027, 0.918, 0.7747], ["O", 0.2106, 0.3771, 0.7498], ["O", 0.8233, 0.6361, 0.5837], ["O", 0.1377, 0.0107, 0.8632], ["O", 0.6619, 0.4396, 0.9173], ["O", 0.0619, 0.8603, 0.9137], ["Sr", 0.9727, 0.2395, 0.7284], ["O", 0.9336, 0.7513, 0.7874], ["O", 0.8512, 0.1898, 0.9648], ["O", 0.748, 0.8198, 0.9035], ["O", 0.5138, 0.7462, 0.7155], ["Sr", 0.2884, 0.298, 0.6574], ["Sr", 0.7503, 0.1238, 0.8151], ["Sr", 0.7024, 0.7092, 0.7256], ["Sr", 0.1199, 0.1611, 0.8304], ["Sr", 0.274, 0.2522, 0.8861], ["O", 0.5004, 0.3367, 0.8666], ["O", 0.8117, 0.5732, 0.6328], ["O", 0.7385, 0.7641, 0.6751], ["Hf", 0.0433, 0.1642, 0.6062], ["O", 0.0261, 0.4756, 0.9642], ["Sr", 0.7678, 0.4706, 0.7796], ["O", 0.2425, 0.7726, 0.701], ["O", 0.6212, 0.8488, 0.8253], ["Sr", 0.4081, 0.4234, 0.7771], ["Sr", 0.5791, 0.2052, 0.8926], ["Sr", 0.274, 0.5865, 0.8537], ["O", 0.3007, 0.2168, 0.9646], ["Hf", 0.5023, 0.7626, 0.7946], ["Sr", 0.3157, 0.8114, 0.6124], ["Sr", 0.8187, 0.3506, 0.9394], ["Sr", 0.164, 0.7963, 0.7964], ["O", 0.2003, 0.0054, 0.7571], ["Hf", 0.9611, 0.9192, 0.8845], ["Hf", 0.1675, 0.0307, 0.9397], ["O", 0.1524, 0.6483, 0.7636], ["O", 0.6059, 0.2947, 0.9646], ["Sr", 0.1527, 0.38, 0.9419], ["Sr", 0.2811, 0.6162, 0.7295], ["O", 0.3818, 0.1351, 0.6818], ["Sr", 0.0081, 0.8289, 0.6098], ["Sr", 0.7264, 0.3584, 0.7225], ["O", 0.7729, 0.2921, 0.631], ["Sr", 0.6565, 0.6531, 0.6128], ["Sr", 0.1187, 0.6898, 0.9408], ["Sr", 0.6317, 0.9755, 0.7312], ["O", 0.4722, 0.4785, 0.585], ["O", 0.4246, 0.5572, 0.636], ["O", 0.4459, 0.929, 0.6548], ["Sr", 0.2779, 0.9001, 0.8692], ["O", 0.3686, 0.2363, 0.8105], ["O", 0.0997, 0.9256, 0.6937], ["O", 0.638, 0.2456, 0.8016], ["O", 0.6917, 0.4892, 0.8266], ["Sr", 0.0756, 0.7718, 0.7336], ["O", 0.1924, 0.3099, 0.5799], ["Hf", 0.5357, 0.2767, 0.8313], ["O", 0.4055, 0.7698, 0.8872], ["O", 0.9133, 0.6538, 0.9678], ["Sr", 0.6431, 0.9278, 0.8729], ["O", 0.8536, 0.3092, 0.8522], ["O", 0.6606, 0.835, 0.5866], ["O", 0.7648, 0.1884, 0.6972], ["O", 0.0097, 0.0038, 0.5826], ["O", 0.5362, 0.337, 0.7504], ["O", 0.3983, 0.4445, 0.9173], ["O", 0.0055, 0.9955, 0.9638], ["O", 0.9051, 0.0548, 0.8657], ["Sr", 0.2544, 0.1631, 0.7192], ["Sr", 0.5982, 0.1677, 0.6641], ["Sr", 0.3719, 0.1481, 0.5926], ["Sr", 0.5145, 0.7489, 0.6695], ["O", 0.4888, 0.0095, 0.5856], ["O", 0.6397, 0.326, 0.5837], ["O", 0.6672, 0.828, 0.9621], ["O", 0.3648, 0.1521, 0.9192], ["O", 0.2016, 0.1363, 0.6229], ["Sr", 0.9126, 0.5533, 0.853], ["Hf", 0.2612, 0.9136, 0.6753], ["Hf", 0.3097, 0.4825, 0.6029], ["O", 0.9683, 0.1521, 0.797], ["O", 0.1426, 0.8078, 0.6457], ["O", 0.1453, 0.3594, 0.6274], ["O", 0.8662, 0.3432, 0.7562], ["O", 0.31, 0.6506, 0.9607], ["O", 0.9044, 0.0849, 0.6365], ["Sr", 0.6956, 0.0455, 0.6088], ["O", 0.8638, 0.7402, 0.8636], ["O", 0.6032, 0.684, 0.7768], ["Sr", 0.626, 0.565, 0.8824], ["O", 0.8902, 0.1773, 0.5833], ["Sr", 0.9613, 0.3036, 0.6576], ["Sr", 0.7697, 0.7323, 0.819], ["Sr", 0.8333, 0.0243, 0.9361], ["O", 0.1481, 0.7, 0.8404], ["O", 0.3104, 0.6362, 0.5841], ["O", 0.2088, 0.9048, 0.9637], ["O", 0.8515, 0.9767, 0.7308]]}, "definitions": "The barrier for holes is the channel's valence edge less the insulator's, and that for electrons is the insulator's conduction edge less the channel's. By our own rule, the glass's valence edge passes over one filled level for every 20 anions, which in oxides usually puts it 0.2 to 0.7 eV under the highest, and with nitrogen can put it further. Its conduction edge passes over up to as many empty levels that are spread over fewer than ten atoms.", "run_times": ["r²SCAN and HSE06 on the channel's crystal (4 atoms): 11 s on 16 vCPUs (Intel Xeon).", "melt, quench and vibrations of the glass with PET-MAD, 6 runs (99 atoms): 2,639 to 2,759 s each on 4 vCPUs (AMD EPYC).", "r²SCAN relaxation of the glass in the DFT code, 6 runs (99 atoms): 403 to 711 s each on 16 vCPUs (AMD EPYC).", "levels of the glass in the DFT code, once with HSE06 and twice with dielectric-dependent PBE0, 6 runs (99 atoms): 349 to 619 s each on 16 vCPUs (AMD EPYC).", "melt and quench of the insulator on the channel with PET-MAD, 10 runs (287 atoms): 746 to 2,207 s each on 16 vCPUs (AMD EPYC, Intel Xeon).", "r²SCAN relaxation of the stack in the DFT code, 10 runs (377 atoms): 591 to 1,157 s each on 16 vCPUs (AMD EPYC, Intel Xeon)."]}